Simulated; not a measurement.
{"formula": "Pd12Cu3Ag", "space_group": "P4/mmm", "property": "relaxed structure and formation energy", "method": {"name": "r²SCAN", "program": "dft", "known_error": "On alloys and other crystals with few anions or none in our tests, it missed measured formation enthalpies by 0.05 eV per atom and volumes by 1.5% on average. Its competing phases and elements may have used any of our builds. Put on one zero, their energies agreed within 0.13 meV per atom in nine of ten, but about one magnetic run in fifty ended in another state."}, "notes": ["A learned potential took the relaxation's first steps, and DFT finished it. No distortion of lower symmetry was looked for, except any that an order of spins or orbitals brings, so the crystal may be unstable against one.", "The hull is built from a list of measured and predicted phases of these elements, in the same method. Most of those were relaxed by a learned potential and then loosely by DFT, which in a few left the potential's cell as it was.", "In our tests the cohesive energies of 22 transition metals missed by 0.4 eV per atom on average, and a compound carries its elements' errors in proportion.", "The states at the Fermi level are averaged over about 0.1 eV.", "A label such as Pd1 counts that element's sites, in the structure's order.", "The formation energy is relative to fcc Pd (ferromagnetic in r²SCAN, unlike the real metal; the moments lower that metal by about 10 meV per Pd atom), fcc Cu and fcc Ag.", "Our list of phases has no other structure of this formula, so none was compared."], "values": {"formation_energy_eV_per_atom": -0.051, "energy_above_hull_meV_per_atom": 5, "cohesive_energy_eV_per_atom": 4.04, "band_gap_eV": 0.0, "states_at_fermi_level_per_eV_per_atom": 1.13, "unenhanced_sommerfeld_coefficient_mJ_per_K2_per_mol_of_atoms": 2.66, "density_g_per_cm3": 11.31, "volume_Å3_per_atom": 14.45, "magnetic_order": "none", "dimensions_of_bonding": 3, "is_polar": false, "nearest_neighbours_Å": {"Pd–Cu": 2.7, "Pd–Pd": 2.71, "Pd–Ag": 2.74}, "neighbours": {"Pd1, Pd3 and Pd4": "8 Pd at 2.71 to 2.74 Å and 4 Cu at 2.71 to 2.74 Å [cuboctahedron]", "Pd2": "4 Ag at 2.74 Å and 8 Pd at 2.81 Å [cuboctahedron]", "Pd5": "2 Cu at 2.70 Å, 8 Pd (2 at 2.71, 4 at 2.74 and 2 at 2.81 Å) and 2 Ag at 2.81 Å [cuboctahedron]", "Cu1 and Cu2": "12 Pd at 2.70 to 2.74 Å [cuboctahedron]", "Ag": "12 Pd (4 at 2.74 and 8 at 2.81 Å) [cuboctahedron]"}, "shortest_distances_of_other_pairs_Å": {"Cu–Cu": 3.79, "Ag–Ag": 3.87, "Cu–Ag": 3.93}, "lowest_mixture_of_other_formulas": [{"formula": "Pd", "share_of_atoms": 0.5}, {"formula": "PdCu", "space_group": "Pm-3m", "share_of_atoms": 0.375, "formation_energy_eV_per_atom": -0.124, "structure_is_from": "the Materials Project"}, {"formula": "PdAg", "space_group": "R-3m", "share_of_atoms": 0.125, "formation_energy_eV_per_atom": -0.076, "structure_is_from": "the Materials Project"}], "energy_above_that_mixture_meV_per_atom": 5}, "structure": {"cell": {"a": 3.872, "c": 15.426}, "sites": [["Pd", "1a", 0, 0, 0], ["Pd", "1b", 0, 0, 0.5], ["Pd", "2g", 0, 0, 0.2453], ["Pd", "4i", 0, 0.5, 0.1227], ["Pd", "4i", 0, 0.5, 0.3678], ["Cu", "1c", 0.5, 0.5, 0], ["Cu", "2h", 0.5, 0.5, 0.2455], ["Ag", "1d", 0.5, 0.5, 0.5]], "relaxed_in": "r²SCAN", "before_relaxation": {"source": "a calculated one from the Alexandria database", "space_group": "P4/mmm", "cell": {"a": 3.921, "c": 15.613}, "sites": [["Pd", "1a", 0, 0, 0], ["Pd", "1b", 0, 0, 0.5], ["Pd", "2g", 0, 0, 0.2454], ["Pd", "4i", 0, 0.5, 0.1228], ["Pd", "4i", 0, 0.5, 0.368], ["Cu", "1c", 0.5, 0.5, 0], ["Cu", "2h", 0.5, 0.5, 0.2455], ["Ag", "1d", 0.5, 0.5, 0.5]]}}, "notes_on_the_results": {"notes": ["The relaxed crystal is itself among the listed phases, one from Alexandria.", "No lower state came from starting with parallel or opposed spins. The first, coarse run had moments, which died in the relaxation."]}, "run_times": {"relaxation_and_ground_state": ["The learned potential PET-MAD, first guess at the structure, which DFT may not use (16 atoms): 15 s on 4 vCPUs (AMD EPYC).", "r²SCAN single point, 2 runs (16 atoms): 12 s (243 k-points, light settings) and 28 s (36 k-points, spin-polarised) on 4 vCPUs.", "r²SCAN single point, 13 runs (16 atoms): from 8 s to 28 s (both of those: 243 k-points, spin-polarised, light settings) on 16 vCPUs, summing to 3.2 min.", "r²SCAN relaxation, 3 runs (16 atoms): from 27 s (864 k-points, 5 steps) to 40 s (196 k-points, spin-polarised, 4 steps) on 16 vCPUs, summing to 95 s.", "r²SCAN single point with band energies (16 atoms, 196 k-points, bands at 111 k-points): 21 s on 16 vCPUs (Intel Xeon).", "Together these used 86 vCPU-minutes."]}}